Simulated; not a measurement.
{"material": "amorphous Y₇₃Si₁₅Zr₁₂ oxynitride with 27% N", "family": "amorphous high-κ oxides", "design": {"base": "Y", "second": "Zr", "second_percent": 12, "third": "Si", "third_percent": 15, "fourth": null, "fourth_percent": 0, "nitrogen": 27}, "nominal_atomic_percent": {"N": 15.94, "O": 43.09, "Si": 6.15, "Y": 29.91, "Zr": 4.92}, "method": "One cell of this glass, which learned potentials quenched from the melt and DFT then relaxed. One cell's values scatter about the glass's. Springs kept the hot anions from pairing. So fast a quench leaves more disorder than a real glass has, and the composition may really crystallise or unmix. VASP then calculated the cells in r²SCAN+rVV10 at one k-point, without spin. A cell counts as relaxed if no force is over 0.15 eV/Å. A learned potential proposes how the ions follow a strain or a field, and directions in which it slides are pinned. That can leave one cell's modulus a fifth too high. The moduli are Voigt's averages, an upper bound. Neighbours are counted within 1.32 times the cation's usual distance to its three nearest anions, and their means are over the cations. The mean bond length averages each kind of bond's median. The formation energy is from the elements' crystals and molecules, whose runs had their own cutoff and k-meshes, with no correction. The electrons' responses are plain r²SCAN's. The spectrum is of independent electrons on a finer mesh, with the empty bands raised by HSE06's shift. Tauc's line is fitted where α is 30,000 to 200,000 per cm, and no gap is given where it ends well below the cells' lowest transitions. The index is at 633 nm, from ε∞ in a finite field, with that spectrum's dispersion.", "check_against_measurements": {"summary": "Against measurements on dense films and bulk glasses of oxides and oxynitrides, this method's mean error, and its root-mean-square error in a change, were: density 1% low and 5% (45 cases); Young's modulus 18% low and 21% (29 cases); index 1% high and 3% (34 cases); dielectric constant κ 3% low and 37% (76 cases); Tauc gap 13% low and 23% (31 cases, and 1 with no value). Over amorphous materials of all sorts, they were 1% high and 2% for 50 bond lengths, and 1% high and 13% for 53 coordination numbers. No formation energy or thermal conductivity was compared.", "properties": {"density": {"bar": "met", "least_change_taken_as_resolved": "12%"}, "Young's modulus": {"bar": "missed, with an error in a change of 21% (23% among films), against a bar of 11% and 64% for predicting no change", "least_change_taken_as_resolved": "26%"}, "refractive index": {"bar": "missed, with an error in a change of 4.1% among films, against a bar of 3.5% and 19% for predicting no change", "least_change_taken_as_resolved": "7%"}, "dielectric constant κ": {"bar": "missed, with an error in a change of 37% (45% among films), against a bar of 15% and 90% for predicting no change", "least_change_taken_as_resolved": "57%"}, "Tauc gap": {"bar": "missed, with an error in a change of 23%, against a bar of 9% and 39% for predicting no change", "least_change_taken_as_resolved": "26%"}, "mean bond length": {"bar": "missed, with an error in a change of 2.7% among films, against a bar of 2% and 22% for predicting no change", "least_change_taken_as_resolved": "4%"}, "mean coordination number": {"bar": "missed, with an error in a change of 13% (15% among films), against a bar of 10% and 69% for predicting no change", "least_change_taken_as_resolved": "17%"}}}, "atoms_in_the_cell": {"N": 16, "O": 45, "Si": 7, "Y": 30, "Zr": 5}, "density_g_per_cm3": 4.903, "youngs_modulus_gpa": 112.006, "mean_coordination": 5.643, "mean_bond_length_angstrom": 2.224, "formation_energy_ev_per_atom": -3.105, "bulk_modulus_gpa": 95.901, "shear_modulus_gpa": 42.903, "failures": [], "structure_from_the_learned_potential": {"cubic_cell_side_angstrom": 11.314, "positions_angstrom": {"N": [[3.281, 5.253, 9.849], [6.183, 4.09, 5.905], [9.521, 7.13, 0.685], [7.587, 10.273, 3.14], [5.018, 5.707, 1.053], [4.237, 2.817, 10.692], [1.721, 2.658, 5.77], [11.191, 8.702, 7.278], [3.081, 8.442, 10.933], [8.5, 2.041, 2.686], [7.363, 10.461, 0.465], [8.151, 10.483, 6.423], [9.173, 4.361, 4.398], [1.867, 2.98, 8.843], [7.995, 2.003, 10.961], [3.646, 4.489, 3.154]], "O": [[10.779, 1.497, 0.107], [7.131, 2.954, 8.641], [3.759, 5.437, 6.418], [4.233, 0.622, 7.866], [10.871, 4.36, 6.632], [11.04, 0.35, 7.222], [0.365, 8.26, 10.411], [4.465, 3.477, 8.092], [9.323, 10.699, 9.698], [6.377, 4.325, 2.902], [1.795, 11.052, 9.134], [2.025, 10.998, 1.838], [5.969, 1.156, 1.864], [7.725, 7.259, 3.061], [0.334, 5.233, 10.845], [6.633, 7.668, 5.805], [1.905, 2.603, 1.311], [11.018, 2.822, 3.145], [7.299, 4.544, 10.854], [2.923, 8.547, 2.793], [8.762, 6.134, 6.335], [10.479, 10.366, 1.358], [1.72, 10.595, 5.451], [4.58, 9.445, 5.353], [1.429, 6.863, 5.863], [5.398, 9.043, 8.29], [5.116, 10.013, 2.208], [8.862, 2.074, 6.301], [0.818, 5.199, 3.643], [10.526, 0.322, 4.289], [0.825, 6.382, 8.383], [6.313, 7.605, 11.03], [5.729, 5.871, 7.953], [6.76, 0.138, 8.74], [4.631, 0.079, 10.602], [9.426, 3.914, 9.319], [5.057, 6.711, 3.57], [9.961, 8.559, 4.834], [2.608, 8.164, 7.951], [0.181, 7.739, 2.724], [8.56, 7.975, 8.916], [6.073, 0.914, 5.125], [9.202, 4.368, 1.651], [3.552, 1.434, 3.412], [2.021, 6.428, 1.094]], "Si": [[6.564, 10.814, 1.896], [1.167, 7.624, 7.324], [5.015, 5.315, 2.672], [5.088, 4.652, 7.028], [9.458, 3.452, 3.021], [3.358, 3.59, 9.403], [8.015, 3.348, 9.957]], "Y": [[11.116, 5.834, 1.615], [8.742, 0.635, 7.896], [5.526, 5.752, 10.126], [1.986, 3.159, 3.587], [8.2, 0.538, 4.538], [8.484, 4.058, 7.006], [6.217, 8.722, 3.969], [3.658, 1.104, 1.039], [10.081, 6.79, 9.89], [2.409, 6.649, 3.727], [2.044, 1.042, 7.331], [11.31, 10.0, 9.077], [10.622, 6.052, 5.135], [1.274, 8.956, 1.235], [0.202, 0.896, 2.056], [0.112, 3.179, 10.248], [3.576, 9.896, 9.341], [3.071, 4.471, 0.798], [5.25, 2.653, 4.327], [4.504, 8.018, 1.155], [3.228, 10.524, 3.852], [9.421, 8.74, 2.58], [7.124, 9.323, 9.842], [1.718, 4.503, 7.06], [4.642, 7.608, 6.836], [10.834, 2.437, 5.452], [5.85, 10.769, 6.736], [7.686, 6.191, 1.16], [8.614, 8.287, 6.746], [7.261, 5.721, 4.699]], "Zr": [[7.22, 2.755, 1.384], [9.074, 0.192, 0.161], [1.988, 6.841, 10.228], [11.095, 10.185, 5.661], [5.365, 1.486, 9.322]]}}, "structure_relaxed_by_dft": {"cubic_cell_side_angstrom": 11.303, "positions_angstrom": {"N": [[3.276, 5.254, 9.818], [6.173, 4.065, 5.856], [9.527, 7.123, 0.701], [7.584, 10.268, 3.129], [4.991, 5.732, 1.029], [4.213, 2.802, 10.676], [1.721, 2.647, 5.766], [11.182, 8.698, 7.28], [3.104, 8.419, 10.914], [8.412, 2.092, 2.793], [7.344, 10.475, 0.461], [8.143, 10.478, 6.446], [9.174, 4.424, 4.382], [1.858, 2.977, 8.826], [7.999, 2.001, 10.97], [3.669, 4.458, 3.133]], "O": [[10.762, 1.486, 0.122], [7.126, 2.924, 8.632], [3.759, 5.427, 6.419], [4.206, 0.592, 7.865], [10.854, 4.344, 6.634], [11.021, 0.368, 7.217], [0.367, 8.254, 10.407], [4.461, 3.454, 8.076], [9.296, 10.699, 9.677], [6.398, 4.376, 2.845], [1.778, 11.032, 9.154], [2.028, 10.975, 1.823], [5.969, 1.19, 1.854], [7.707, 7.267, 3.054], [0.343, 5.219, 10.847], [6.639, 7.661, 5.796], [1.884, 2.601, 1.317], [10.986, 2.809, 3.15], [7.281, 4.546, 10.833], [2.922, 8.549, 2.786], [8.765, 6.14, 6.345], [10.485, 10.339, 1.347], [1.715, 10.565, 5.433], [4.566, 9.411, 5.361], [1.435, 6.851, 5.86], [5.404, 9.007, 8.29], [5.1, 10.046, 2.218], [8.842, 2.081, 6.28], [0.83, 5.167, 3.65], [10.513, 0.306, 4.275], [0.819, 6.379, 8.382], [6.331, 7.624, 11.038], [5.759, 5.823, 7.933], [6.744, 0.139, 8.727], [4.634, 0.06, 10.591], [9.418, 3.893, 9.307], [5.04, 6.719, 3.557], [9.942, 8.565, 4.834], [2.615, 8.154, 7.939], [0.189, 7.704, 2.766], [8.58, 7.974, 8.92], [6.045, 0.868, 5.108], [9.18, 4.331, 1.636], [3.561, 1.422, 3.394], [2.0, 6.427, 1.111]], "Si": [[6.555, 10.837, 1.897], [1.168, 7.621, 7.317], [5.008, 5.329, 2.645], [5.092, 4.618, 7.001], [9.431, 3.46, 3.042], [3.35, 3.585, 9.384], [8.001, 3.335, 9.951]], "Y": [[11.101, 5.805, 1.631], [8.716, 0.666, 7.897], [5.513, 5.795, 10.107], [2.0, 3.147, 3.592], [8.196, 0.516, 4.552], [8.482, 4.071, 7.0], [6.211, 8.723, 3.97], [3.652, 1.086, 1.03], [10.082, 6.763, 9.885], [2.399, 6.645, 3.702], [2.029, 1.052, 7.354], [11.281, 9.987, 9.086], [10.618, 6.067, 5.124], [1.267, 8.927, 1.241], [0.215, 0.89, 2.057], [0.115, 3.164, 10.254], [3.575, 9.886, 9.317], [3.06, 4.463, 0.79], [5.303, 2.616, 4.238], [4.522, 8.04, 1.162], [3.246, 10.515, 3.851], [9.412, 8.736, 2.578], [7.126, 9.328, 9.83], [1.709, 4.502, 7.047], [4.646, 7.58, 6.822], [10.828, 2.43, 5.455], [5.835, 10.747, 6.741], [7.67, 6.203, 1.153], [8.616, 8.282, 6.746], [7.26, 5.724, 4.681]], "Zr": [[7.231, 2.803, 1.387], [9.071, 0.182, 0.158], [1.989, 6.833, 10.217], [11.089, 10.183, 5.661], [5.348, 1.487, 9.31]]}}, "run_times": ["melt and quench on the learned potential PET-MAD-S 1.6 (with VASP's single points, to correct its pressure), 6 runs (100 to 103 atoms): 5,520 to 8,518 s each on 4 vCPUs (AMD EPYC).", "r²SCAN+rVV10 relaxation in VASP, 6 runs (100 to 103 atoms): 313 to 604 s each on 16 vCPUs (AMD EPYC, Intel Xeon).", "r²SCAN response to a field in VASP, 4 runs (100 atoms): 1,880 to 3,879 s each on 16 vCPUs (AMD EPYC).", "r²SCAN+rVV10 force constants in VASP, 4 runs (100 atoms): 503 to 810 s each on 16 vCPUs (AMD EPYC, Intel Xeon).", "r²SCAN+rVV10 elastic constants in VASP, 6 runs (100 to 103 atoms): 657 to 1,345 s each on 16 vCPUs (AMD EPYC, Intel Xeon).", "HSE06 levels in VASP, 4 runs (100 atoms): 234 to 467 s each on 16 vCPUs (AMD EPYC, Intel Xeon).", "r²SCAN optical spectrum in VASP, 4 runs (100 atoms): 674 to 1,181 s each on 16 vCPUs (AMD EPYC)."]}